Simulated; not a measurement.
{"series": "Permittivity and gap: anatase TiO₂ with 1 Er for Ti in 8 formula units, made neutral, in the lowest arrangement found, stress-free", "what_changes": "what makes it neutral", "about": "These values are gathered from the members' own records, and the series may have further members that aren't given here. A pair of members is compared in the methods that have both. The methods disagree on it if two put it in opposite orders, each by more than any stated margin, and it's otherwise too close to tell if one is within that margin. Signs are counted likewise. A percentage is null where the mean size is within the margin. Agreement between methods doesn't show that they're right.", "quantities": [{"quantity": "1000 over the mean static permittivity", "methods_and_checks": ["DFT in VASP at 0 K, in small ordered cells, from structures that the learned potential PET-MAD proposed. Each functional has its own relaxations. A ferroelectric cell's permittivity is that of one frozen domain. So a dopant or strain that makes it more polar can lower it here, and yet raise it at room temperature, by bringing the Curie point nearer. No such permittivity has a check against measurements. Of the checks against measurements that bear on such cells, r²SCAN+rVV10 passed 1 and missed 3, as the members' records say. It missed the check of changes with doping and alloying. A doped cell is one arrangement in one shape of cell, either of which can decide the sign of a change."], "members": [{"member": "1 F for O", "note": "By formal charges, its ions' shifts give a polarisation in µC/cm² of 4.7 in r²SCAN+rVV10, 4.8 in PBEsol and 5.4 in the LDA. Its own record lists a doubt.", "r²SCAN+rVV10": 11.7, "PBEsol": 7.5, "LDA": 20.8}, {"member": "1 Ta for Ti", "note": "By formal charges, its ions' shifts give a polarisation in µC/cm² of 4.4 in r²SCAN+rVV10, 4.4 in PBEsol and 4 in the LDA. Its own record lists a doubt.", "r²SCAN+rVV10": 20.3, "PBEsol": 20.1, "LDA": 14.2}, {"member": "1 interstitial H", "note": "By formal charges, its ions' shifts give a polarisation in µC/cm² of 5.4 in r²SCAN+rVV10, 5.5 in PBEsol and 5.1 in the LDA. Its own record lists a doubt.", "r²SCAN+rVV10": 17.0, "PBEsol": 16.0, "LDA": 28.5}], "agreement": {"margin": 0.4, "all methods": {"on_each_member's_sign": {"agree": 3, "disagree": 0}, "on_each_pair's_order": {"agree": 1, "disagree": 2}}, "PBEsol against r²SCAN+rVV10": {"on_each_member's_sign": {"agree": 3, "disagree": 0}, "on_each_pair's_order": {"agree": 3, "disagree": 0}, "mean_difference": -1.8, "mean_absolute_difference_as_percent_of_the_mean_size": 11.0, "mean_absolute_difference_in_changes_between_members_as_percent_of_their_mean_size": 46.5}, "LDA against r²SCAN+rVV10": {"on_each_member's_sign": {"agree": 3, "disagree": 0}, "on_each_pair's_order": {"agree": 1, "disagree": 2}, "mean_difference": 4.83, "mean_absolute_difference_as_percent_of_the_mean_size": 54.5, "mean_absolute_difference_in_changes_between_members_as_percent_of_their_mean_size": 204.7}}}, {"quantity": "the permittivity between fields of ±1 MV/cm along the most polarisable axis", "methods_and_checks": ["DFT in VASP at 0 K, in small ordered cells, from structures that the learned potential PET-MAD proposed. Each functional has its own relaxations. Of the checks against measurements that bear on such cells, r²SCAN+rVV10 passed none and missed 1, as the members' records say. A doped cell is one arrangement in one shape of cell, either of which can decide the sign of a change."], "members": [{"member": "1 F for O", "note": "Its own record lists a doubt.", "r²SCAN+rVV10": 114.0, "PBEsol": 123.0, "LDA": 78.2}, {"member": "1 Ta for Ti", "note": "The field switches it in r²SCAN+rVV10 and PBEsol. Its own record lists a doubt.", "r²SCAN+rVV10": 92.5, "PBEsol": 100.0, "LDA": 78.7}, {"member": "1 interstitial H", "note": "Its own record lists a doubt.", "r²SCAN+rVV10": 74.2, "PBEsol": 79.3, "LDA": 46.0}], "agreement": {"margin": 2.4, "all methods": {"on_each_member's_sign": {"agree": 3, "disagree": 0}, "on_each_pair's_order": {"agree": 2, "disagree": 0, "too_close_to_tell": 1}}, "PBEsol against r²SCAN+rVV10": {"on_each_member's_sign": {"agree": 3, "disagree": 0}, "on_each_pair's_order": {"agree": 3, "disagree": 0}, "mean_difference": 7.2, "mean_absolute_difference_as_percent_of_the_mean_size": 7.7, "mean_absolute_difference_in_changes_between_members_as_percent_of_their_mean_size": 9.8}, "LDA against r²SCAN+rVV10": {"on_each_member's_sign": {"agree": 3, "disagree": 0}, "on_each_pair's_order": {"agree": 2, "disagree": 0, "too_close_to_tell": 1}, "mean_difference": -25.9, "mean_absolute_difference_as_percent_of_the_mean_size": 27.7, "mean_absolute_difference_in_changes_between_members_as_percent_of_their_mean_size": 55.3}}}, {"quantity": "the gap, in eV", "methods_and_checks": ["DFT in VASP at 0 K, in small ordered cells, from structures that the learned potential PET-MAD proposed. Each functional has its own relaxations, but for the hybrids and any G₀W₀, which are on the r²SCAN+rVV10 structures. Of the checks against measurements that bear on such cells, HSE06 passed 1 and missed none, as the members' records say. A doped cell is one arrangement in one shape of cell, either of which can decide the sign of a change."], "members": [{"member": "1 F for O", "note": "Its own record lists a doubt.", "r²SCAN+rVV10": 2.5, "PBEsol": 2.11, "LDA": 2.1, "HSE06": 3.66, "dielectric-dependent hybrid": 3.66}, {"member": "1 Ta for Ti", "note": "Its own record lists a doubt.", "r²SCAN+rVV10": 2.5, "PBEsol": 2.11, "LDA": 2.07, "HSE06": 3.64, "dielectric-dependent hybrid": 3.64}, {"member": "1 interstitial H", "note": "Its own record lists a doubt.", "r²SCAN+rVV10": 2.59, "PBEsol": 2.19, "LDA": 2.25, "HSE06": 3.75, "dielectric-dependent hybrid": 3.72}], "agreement": {"margin": 0.02, "all methods": {"on_each_member's_sign": {"agree": 3, "disagree": 0}, "on_each_pair's_order": {"agree": 2, "disagree": 0, "too_close_to_tell": 1}}, "PBEsol against r²SCAN+rVV10": {"on_each_member's_sign": {"agree": 3, "disagree": 0}, "on_each_pair's_order": {"agree": 2, "disagree": 0, "too_close_to_tell": 1}, "mean_difference": -0.393, "mean_absolute_difference_as_percent_of_the_mean_size": 15.5, "mean_absolute_difference_in_changes_between_members_as_percent_of_their_mean_size": 11.1}, "LDA against r²SCAN+rVV10": {"on_each_member's_sign": {"agree": 3, "disagree": 0}, "on_each_pair's_order": {"agree": 2, "disagree": 0, "too_close_to_tell": 1}, "mean_difference": -0.39, "mean_absolute_difference_as_percent_of_the_mean_size": 15.4, "mean_absolute_difference_in_changes_between_members_as_percent_of_their_mean_size": 100.0}, "HSE06 against r²SCAN+rVV10": {"on_each_member's_sign": {"agree": 3, "disagree": 0}, "on_each_pair's_order": {"agree": 2, "disagree": 0, "too_close_to_tell": 1}, "mean_difference": 1.15, "mean_absolute_difference_as_percent_of_the_mean_size": 45.6, "mean_absolute_difference_in_changes_between_members_as_percent_of_their_mean_size": 22.2}, "dielectric-dependent hybrid against r²SCAN+rVV10": {"on_each_member's_sign": {"agree": 3, "disagree": 0}, "on_each_pair's_order": {"agree": 2, "disagree": 0, "too_close_to_tell": 1}, "mean_difference": 1.14, "mean_absolute_difference_as_percent_of_the_mean_size": 45.2, "mean_absolute_difference_in_changes_between_members_as_percent_of_their_mean_size": 33.3}}}]}